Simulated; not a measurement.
{"formula": "C11H12ClNO4", "space_group": "P-1", "property": "Bader charges", "method": {"name": "r²SCAN+rVV10, with Bader's analysis of the density", "program": "our DFT code", "known_error": "In our tests on over 100 crystals, our DFT code's and VASP's mean charges of an element differed by 0.01 e in the median, and by about 0.3 e at most, in perchlorates, where our DFT code's match a calculation with all the electrons."}, "notes": ["Sites are numbered by element in the order of the structure's list, and are given only where an element's atoms differ by 0.05 e or more.", "A Bader charge is not an oxidation state: in a salt it's usually smaller, and in an alloy it also counts how the atoms share the space.", "Our own script averages the atoms' charges, and gives any maximum of the density on a bond between two like atoms of a non-metal or metalloid to those atoms.", "The remaining notes are on the crystal's structure and ground state.", "In a crystal of molecules, the gap in r²SCAN+rVV10 was typically 35 to 45% narrower than by G₀W₀ in our tests."], "structure": {"cell": {"a": 6.962, "b": 9.346, "c": 9.554, "alpha": 95.98, "beta": 110.75, "gamma": 107.89}, "sites": [["C", "2i", 0.0174, 0.2004, 0.2618], ["C", "2i", 0.092, 0.3172, 0.1906], ["C", "2i", 0.1058, 0.9637, 0.8233], ["C", "2i", 0.1753, 0.3872, 0.4988], ["C", "2i", 0.2042, 0.4682, 0.2728], ["C", "2i", 0.2136, 0.419, 0.6568], ["C", "2i", 0.251, 0.5079, 0.4313], ["C", "2i", 0.3239, 0.5724, 0.7429], ["C", "2i", 0.3452, 0.6054, 0.9023], ["C", "2i", 0.3661, 0.6614, 0.5225], ["C", "2i", 0.3999, 0.6923, 0.6742], ["H", "2i", 0.0107, 0.8463, 0.5406], ["H", "2i", 0.0108, 0.9874, 0.1591], ["H", "2i", 0.053, 0.2851, 0.0687], ["H", "2i", 0.1659, 0.3483, 0.8216], ["H", "2i", 0.1855, 0.0324, 0.7602], ["H", "2i", 0.2274, 0.9718, 0.9368], ["H", "2i", 0.2294, 0.9343, 0.4128], ["H", "2i", 0.2562, 0.5587, 0.2168], ["H", "2i", 0.3573, 0.0257, 0.5846], ["H", "2i", 0.4226, 0.7524, 0.4686], ["H", "2i", 0.4219, 0.775, 0.07], ["H", "2i", 0.4845, 0.8103, 0.7439], ["O", "2i", 0.1377, 0.3012, 0.7139], ["O", "2i", 0.2103, 0.9826, 0.4997], ["O", "2i", 0.2678, 0.5036, 0.9615], ["O", "2i", 0.4476, 0.7527, 0.9745], ["N", "2i", 0.0596, 0.2393, 0.4107], ["Cl", "2i", 0.3305, 0.87, 0.22]], "relaxed_in": "r²SCAN+rVV10", "starting_structure": "a measured one from the Crystallography Open Database"}, "values": {"mean_charges_e": {"C": 0.29, "H": 0.31, "O": -1.22, "N": -1.36, "Cl": -0.76}, "charges_of_unlike_sites_e": {"C1": 0.55, "C2": 0.0, "C3": -0.03, "C4": 0.46, "C5": -0.02, "C6": 0.66, "C7": 0.01, "C8": 0.0, "C9": 1.64, "C10": -0.01, "C11": -0.03, "H1": 0.56, "H2": 0.09, "H3": 0.12, "H4": 0.65, "H5": 0.07, "H6": 0.09, "H7": 0.6, "H8": 0.14, "H9": 0.6, "H10": 0.1, "H11": 0.63, "H12": 0.12}, "mean_basin_volumes_Å3": {"C": 9.1, "H": 4.4, "O": 17.1, "N": 12.4, "Cl": 33.7}}, "ground_state": {"method": "r²SCAN+rVV10", "program": "our DFT code", "energy_above_hull_meV_per_atom": 160, "magnetic_order": "none"}, "run_times": {"this_property": ["Our DFT code, r²SCAN+rVV10 single point with Bader charges (58 atoms, 90 k-points): 52 s on 16 vCPUs (Intel Xeon)."]}}